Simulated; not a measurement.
{"formula": "MgZn7O8", "space_group": "Cm", "property": "second-order optical susceptibility", "method": {"name": "r²SCAN perturbation theory to third order, for the electrons at low frequency with the ions held", "program": "The DFT code, with our own scripts for the figures over directions", "known_error": "In our tests on 17 crystals with gaps over 1.5 eV in r²SCAN, a main entry was typically 15% from the one measured with infrared light and at worst 3 times it, in NaNO₂, and small entries were far rougher."}, "notes": ["The response has local fields but no excitons, and keeps r²SCAN's own gap, which is about 1.5 eV on its k-mesh, though a mesh can miss the band edges.", "d is half of χ⁽²⁾, in Voigt's notation with x along a, y along b and z normal to both. Symmetry, and Kleinman's at low frequency, gives the entries that aren't listed, and all change sign in the inverted crystal.", "A powder's d is Kurtz and Perry's root mean square over orientations, which ignores phase matching. The largest d is a size, without its sign.", "Miller's ratio is the powder's d over the cube of the mean linear susceptibility.", "r²SCAN can make the gap of an oxide of Zn far too narrow and the electrons' response too large, as in our tests it made ZnO's d₃₃ three times what Zu et al. (arXiv:2304.14532) measured.", "The remaining notes are on the crystal's structure and ground state.", "The gap of an oxide of Zn, Cd, In or tetravalent Sn in r²SCAN is often half the real one."], "values": {"powder_d_pm_per_V": 7.31, "largest_d_with_pump_and_harmonic_polarised_alike_pm_per_V": 15.3, "light_polarised_for_that_d": "along a", "d_pm_per_V": {"d11": -15.3, "d12": 5.88, "d13": 5.79, "d32": 0.96, "d33": -0.92, "d31": -0.04}, "refractive_indices_for_light_polarised": {"at θ = 0° from z and φ = 0° from x": 2.009, "along b": 2.01, "along a": 2.024}, "miller_ratio_pm_per_V": 0.256}, "structure": {"cell": {"a": 10.398, "b": 6.478, "c": 7.649, "beta": 132.82}, "sites": [["Mg", "2a", 0, 0, 0], ["Zn", "2a", 0.0854, 0, 0.6678], ["Zn", "2a", 0.5023, 0, 0.0019], ["Zn", "2a", 0.5832, 0, 0.6656], ["Zn", "4b", 0.2499, 0.2514, 0.4994], ["Zn", "4b", 0.3349, 0.2482, 0.167], ["O", "2a", 0.1894, 0, 0.9999], ["O", "2a", 0.2754, 0, 0.6672], ["O", "2a", 0.6926, 0, 0.0006], ["O", "2a", 0.775, 0, 0.6682], ["O", "4b", 0.0245, 0.2493, 0.166], ["O", "4b", 0.441, 0.2505, 0.5001]], "relaxed_in": "r²SCAN", "starting_structure": "an ordered model of a disordered alloy, made by putting other elements into a structure from the Materials Project or the Crystallography Open Database and relaxing it with the learned potential PET-OMat"}, "ground_state": {"method": "r²SCAN", "program": "dft", "energy_above_hull_meV_per_atom": 12, "magnetic_order": "none"}, "run_times": {"this_property": ["r²SCAN DFPT Raman tensors and χ⁽²⁾ with their ground state (16 atoms, 4×4×4 k-mesh, 384-point k-mesh for the density and further k-points of its own for the field's response): 12 min on 16 vCPUs (AMD EPYC)."]}}